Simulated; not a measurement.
{"formula": "InAlO3", "space_group": "Pnma", "property": "Seebeck coefficient against doping and temperature", "of": {"carriers": "electrons"}, "method": {"name": "Boltzmann equation at a constant relaxation time, on HSE06's bands with spin–orbit coupling, as our own script fitted them to its levels and r²SCAN's", "program": "The DFT code and BoltzTraP2 26.3.1", "known_error": "In our only tests with gaps over 1 eV in r²SCAN, on three oxides and TiCoSb, whose gaps reach 2.2 eV, it fell short of all 14 measured coefficients, typically by a third."}, "notes": ["BoltzTraP2 interpolated the bands from 131 k-points that symmetry leaves distinct, and misses further points near the edges by about 3 meV.", "Each mass is that of one parabolic band with as many electrons and the same conductivity or Seebeck coefficient.", "The values without an axis are for grains of all orientations side by side.", "While one sign of carrier conducts, the coefficient depends on how the relaxation time changes with energy, and not on its length. The second set of values has scattering in proportion to the density of states, which in doped crystals missed measurements by more, nearly always falling short, and sometimes had the wrong sign.", "The highest power factor is sought among the dopings of 10¹⁷ to 10²¹ per cm³ that give the coefficient the carriers' own sign, and leave the Fermi level within 0.5 eV of the gap.", "Doping only moves the Fermi level in the static crystal's bands, which is crude at 10²¹ per cm³. Phonon drag and polarons are left out, and whether the crystal can be so doped or so heated isn't calculated.", "The remaining notes are on the crystal's structure and ground state.", "The gap in r²SCAN is typically 20 to 30% too narrow, by our tests."], "caution": "Some of these results are doubtful; see the notes after them.", "structure": {"cell": {"a": 5.243, "b": 7.387, "c": 5.054}, "sites": [["In", "4c", 0.0562, 0.25, 0.4817], ["Al", "4a", 0, 0, 0], ["O", "4c", 0.4557, 0.25, 0.6113], ["O", "8d", 0.2006, 0.5587, 0.6973]], "relaxed_in": "r²SCAN", "starting_structure": "a calculated one from the Open Quantum Materials Database"}, "values": {"net_doping_per_cm3": [1e+18, 1e+19, 1e+20, 1e+21], "seebeck_coefficient_microvolt_per_K": {"300 K": [-340, -157, -44, null], "600 K": [-430, -238, -84, null], "900 K": [-484, -290, -119, null]}, "seebeck_coefficient_with_scattering_by_density_of_states_microvolt_per_K": {"300 K": [-291, -118, -25, null], "600 K": [-381, -192, -52, null], "900 K": [-433, -239, -78, null]}, "seebeck_coefficient_by_axis_microvolt_per_K": {"a": {"300 K": [-340, -157, -43, null], "600 K": [-430, -238, -84, null], "900 K": [-484, -289, -118, null]}, "b": {"300 K": [-340, -158, -44, null], "600 K": [-431, -238, -84, null], "900 K": [-485, -290, -119, null]}, "c": {"300 K": [-340, -158, -44, null], "600 K": [-431, -238, -85, null], "900 K": [-485, -290, -120, null]}}, "conductivity_over_relaxation_time_1e18_per_ohm_m_s": {"300 K": [0.091, 0.9, 8.2, null], "600 K": [0.088, 0.87, 8.1, null], "900 K": [0.085, 0.84, 8.0, null]}, "conductivity_over_relaxation_time_by_axis_1e18_per_ohm_m_s": {"a": {"300 K": [0.086, 0.85, 7.7, null], "600 K": [0.083, 0.82, 7.6, null], "900 K": [0.08, 0.79, 7.4, null]}, "b": {"300 K": [0.091, 0.9, 8.2, null], "600 K": [0.088, 0.87, 8.1, null], "900 K": [0.085, 0.84, 8.0, null]}, "c": {"300 K": [0.097, 0.96, 8.8, null], "600 K": [0.094, 0.93, 8.7, null], "900 K": [0.091, 0.9, 8.5, null]}}, "fermi_level_above_the_conduction_band_bottom_eV": {"300 K": [-0.04, 0.04, 0.24, null], "600 K": [-0.13, 0.0, 0.23, null], "900 K": [-0.24, -0.05, 0.22, null]}, "conductivity_mass_in_electron_masses": {"300 K": [0.31, 0.31, 0.34, null], "600 K": [0.32, 0.32, 0.35, null], "900 K": [0.33, 0.33, 0.35, null]}, "seebeck_mass_in_electron_masses": {"300 K": [0.3, 0.3, 0.32, null], "600 K": [0.31, 0.31, 0.32, null], "900 K": [0.31, 0.31, 0.32, null]}, "highest_power_factor_over_relaxation_time_1e10_W_per_m_K2_s": {"300 K": 2.3, "600 K": 6.3, "900 K": 11}, "doping_at_that_power_factor_per_cm3": {"300 K": 2e+19, "600 K": 4e+19, "900 K": 8e+19}, "seebeck_coefficient_at_that_power_factor_microvolt_per_K": {"300 K": -129, "600 K": -132, "900 K": -136}, "gap_of_these_bands_eV": 4.13}, "ground_state": {"method": "r²SCAN", "program": "dft", "energy_above_hull_meV_per_atom": 47, "magnetic_order": "none"}, "notes_on_the_results": {"notes": ["The bands are r²SCAN's, corrected by a fit to HSE06's own levels at 40 k-points. Near the edges the fit misses a point that is left out of it by about 6 meV, on average.", "The bands have a gap of 4.13 eV, against a gap of 3.21 eV in r²SCAN with spin–orbit coupling.", "Within 0.3 eV of their bottom, the conduction bands have minima at Γ (one valley).", "A null Seebeck coefficient at one doping is where the Fermi level would lie over 0.5 eV beyond the gap, which wasn't calculated.", "The remaining notes are on the crystal's structure and ground state.", "Another structure of this formula, one from the Materials Project in space group P6_3/mmc, lies 15 meV per atom below the crystal."]}, "run_times": {"this_property": ["r²SCAN+SOC single point with band energies, 5 runs (20 atoms, 75 k-points): from 6 s (bands at 5 k-points) to 23 s (bands at 29 k-points) on 16 vCPUs, summing to 73 s.", "Gaussian-process model of a hybrid's correction to the bands, 3 runs: 1 to 2 s each on 4 vCPUs (AMD EPYC), summing to 5 s.", "HSE06+SOC single point with band energies, 2 runs (20 atoms, 24 k-points, light settings): 59 s (bands at 12 k-points) and 4.7 min (bands at 18 k-points) on 16 vCPUs.", "BoltzTraP2, band interpolation and Boltzmann transport (20 atoms, 14 bands, 131 irreducible k-points): 6 s on 4 vCPUs (AMD EPYC).", "BoltzTraP2, band interpolation and search for valleys (20 atoms, 14 bands, 131 irreducible k-points): 3 s on 4 vCPUs (AMD EPYC).", "Together these used 1.8 vCPU-hours."]}}